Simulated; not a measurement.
{"formula": "Ni2PtF8", "space_group": "C2/m", "property": "magnetic ordering temperature, exchange couplings and magnons", "method": {"name": "r²SCAN+U (U = 2.4 eV on Ni) fit to collinear orders' energies, with a classical Monte Carlo", "program": "The DFT code and UppASD 6.0.2", "known_error": "On oxides and fluorides with a U it was mostly too low, and came within a quarter of the measured ordering temperature for 7 of 9 in our first test but only 1 of 11 in a second, where it gave 0.1 to 2 times the measured one, and it was far too high for a ferromagnetic iodide."}, "notes": ["These values belong to the calculated collinear order, which may well not be the real one, and another order would have others.", "The couplings are from the energies of collinear orders, with the relaxed crystal held. 19 runs were made, in cells of up to 22 atoms. The k-meshes have 36 to 80 points.", "The model leaves out anisotropy, which can hold a collinear order against a small gain.", "The Curie–Weiss temperature is much rougher than an ordering temperature, and can have the wrong sign where couplings compete.", "A coupling's neighbours are the number of such pairs that an atom of its first site has, on average.", "With the same couplings, quantum spins S would have mean-field and Curie–Weiss temperatures (S + 1)/S times as large as these classical ones.", "With a U the couplings and magnons may still be too strong. Classical spins order too low, which can hide that in the temperature.", "The values leave out spin–orbit coupling.", "The remaining notes are on the crystal's structure and ground state.", "In our tests on five chlorides and bromides, the gap in r²SCAN with a U was up to 1.5 eV too narrow. We have tested no fluoride, whose gap may be several eV too narrow.", "With spin–orbit coupling a gap in r²SCAN+U is usually too narrow, so it needn't be nearer the real one than the gap without.", "r²SCAN+U can choose the wrong magnetic order, or give one to a crystal that really has none."], "caution": "Some of these results are doubtful; see the notes after them.", "values": {"neel_temperature_K": null, "mean_field_temperature_K": null, "curie_weiss_temperature_K": -53, "model_keeps_the_order": false, "magnon_bandwidth_meV": null, "mean_spins_with_what_they_induce_μB": {"Ni": 2.0}, "chief_couplings": [{"pair": "Ni–Ni", "distance_Å": 2.94, "neighbours": 1, "spins": "opposed", "J_meV": 0.83}, {"pair": "Ni–Ni", "distance_Å": 3.05, "neighbours": 1, "spins": "parallel", "J_meV": 0.72}, {"pair": "Ni–Ni", "distance_Å": 4.14, "neighbours": 2, "spins": "opposed", "J_meV": -7.61}, {"pair": "Ni–Ni", "distance_Å": 4.56, "neighbours": 2, "spins": "half opposed", "J_meV": -0.08}, {"pair": "Ni–Ni", "distance_Å": 4.78, "neighbours": 2, "spins": "half opposed", "J_meV": -0.05}, {"pair": "Ni–Ni", "distance_Å": 5.74, "neighbours": 4, "spins": "half opposed", "J_meV": 0.04}, {"pair": "Ni–Ni", "distance_Å": 6.74, "neighbours": 2, "spins": "opposed", "J_meV": -0.12}, {"pair": "Ni–Ni", "distance_Å": 7.3, "neighbours": 1, "spins": "parallel", "J_meV": 0.4}, {"pair": "Ni–Ni", "distance_Å": 7.4, "neighbours": 2, "spins": "opposed", "J_meV": -0.01}]}, "structure": {"cell": {"a": 9.28, "b": 6.744, "c": 4.144, "beta": 92.19}, "sites": [["Ni", "4i", 0.3834, 0, 0.2309], ["Pt", "2a", 0, 0, 0], ["F", "4i", 0.1735, 0, 0.2765], ["F", "4i", 0.4031, 0, 0.7374], ["F", "8j", 0.1046, 0.2033, 0.7696]], "relaxed_in": "r²SCAN+U (U = 2.4 eV on Ni)", "starting_structure": "a calculated one from the Alexandria database"}, "ground_state": {"method": "r²SCAN+U", "program": "dft", "energy_above_hull_meV_per_atom": 67, "magnetic_order": "antiferromagnetic"}, "notes_on_the_results": {"notes": ["They are fitted to E = −Σ J e·e over pairs of unit vectors, so a positive J favours parallel spins. There are 10 couplings, out to 7.4 Å, which take in those of longer bonds. Of the couplings, 1 is too small to tell from none, and taken as none. The fit has no separate term for 5 bonds within that reach, the shortest at 6.51 Å, so their couplings are either missing or taken in by others. The fit misses the energies by 0.01 meV per spin, where those energies span 17 meV per spin.", "All of one atom's couplings add up to: Ni +15.8 meV. In such a sum each counts as positive where it favours this order. In the model, parallel spins lie 15 meV per spin above this order, with the structure held.", "Cooled in UppASD, the model ends in a spiral or canted state, 0.08 meV per spin below this order. That gain is 1.0% of the cooled state's energy. In that state the Ni–Ni pairs at 2.94 Å that are opposed in this order have a mean cosine of +1.00, and the Ni–Ni pairs at 3.05 Å that are parallel in this order have a mean cosine of −1.00.", "In a classical Monte Carlo (UppASD) the cooled state orders at 15 K, against 62 K in mean field. Since that state isn't the collinear order that was calculated, neither of its temperatures is given as a value."]}, "run_times": {"this_property": ["r²SCAN+U single point, 10 runs (22 atoms, spin-polarised): from 10 s to 14 s (both of those: 48 k-points) on 16 vCPUs (AMD EPYC), summing to 2.0 min.", "r²SCAN+U single point, 9 runs (spin-polarised): from 16 s (11 atoms, 80 k-points) to 39 s (22 atoms, 45 k-points) on 4 vCPUs (AMD EPYC), summing to 3.9 min.", "UppASD, classical Heisenberg Monte Carlo temperature scan with the model's ground state (4 spins and 34 couplings per cell, supercells of some thousands of spins): 67 s on 16 vCPUs (AMD EPYC).", "Together these used 66 vCPU-minutes."]}}